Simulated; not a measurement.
{"formula": "Hf4Fe3Ir", "space_group": "Pmmm", "property": "relaxed structure and formation energy", "method": {"name": "r²SCAN", "program": "our DFT code", "known_error": "On magnetic metals in our tests, it missed measured formation enthalpies by 0.08 eV per atom and volumes by 2% on average. Its competing phases and elements may have used any of our builds. Put on one zero, their energies agreed within 0.13 meV per atom in nine of ten, but about one magnetic run in fifty ended in another state."}, "notes": ["A learned potential took the relaxation's first steps, and DFT finished it. No distortion of lower symmetry was looked for, except any that an order of spins or orbitals brings, so the crystal may be unstable against one.", "The values with spin–orbit coupling rest on a further run, with no atom moved and the spins started along c. All the others leave it out. In our tests on six compounds, our DFT code and VASP differed by 0.01 eV per atom on average in the coupling's effect on the formation energy.", "The hull is built from a list of measured and predicted phases of these elements, in the same method. Most of those were relaxed by a learned potential and then loosely by DFT, which in a few left the potential's cell as it was.", "In our tests the cohesive energies of 22 transition metals missed by 0.4 eV per atom on average, and a compound carries its elements' errors in proportion.", "The states at the Fermi level are averaged over about 0.1 eV.", "A label such as Hf1 counts that element's sites, in the structure's order.", "The formation energy is relative to hcp Hf, ferromagnetic bcc Fe and fcc Ir.", "Our list of phases has no other structure of this formula, so none was compared.", "r²SCAN puts the magnetic metals Cr, Fe and Co too low in energy beside many of their compounds, so one that has been made can seem unstable, most of all where that element is among its competing phases. In our tests, the formation energies of CoSb, Co₂P, Zr₂Co, HfCo₂, FeGe, FeSi and Cr₃Si lay about 0.1 to 0.2 eV per atom above measured ones, but those of Pt's alloys with Cr or Fe (CrPt₃, FePt, FePt₃ and Fe₃Pt) lay about as far below.", "r²SCAN can give a metal moments that are too large, or that the real one lacks, and can choose the wrong order."], "caution": "Some of these results are doubtful; see the notes after them.", "values": {"formation_energy_eV_per_atom": -0.38, "energy_above_hull_meV_per_atom": 68, "cohesive_energy_eV_per_atom": 6.2, "band_gap_eV": 0.0, "states_at_fermi_level_per_eV_per_atom": 0.44, "unenhanced_sommerfeld_coefficient_mJ_per_K2_per_mol_of_atoms": 1.03, "density_g_per_cm3": 13.87, "volume_Å3_per_atom": 16.07, "magnetic_order": "antiferromagnetic", "kind_of_order_is_decided_in_this_method": true, "net_moment_μB_per_formula_unit": 0.0, "formation_energy_with_spin_orbit_eV_per_atom": -0.392, "band_gap_with_spin_orbit_eV": 0.0, "states_at_fermi_level_with_spin_orbit_per_eV_per_atom": 0.43, "dimensions_of_bonding": 3, "is_polar": false, "nearest_neighbours_Å": {"Hf–Fe": 2.68, "Hf–Ir": 2.76}, "neighbours": {"Hf1": "8 Fe at 2.76 Å and 6 Hf (4 at 3.11 and 2 at 3.20 Å)", "Hf2": "4 Fe at 2.74 Å, 4 Ir at 2.76 Å and 6 Hf (2 at 3.20 and 4 at 3.23 Å)", "Hf3": "6 Fe (2 at 2.68 and 4 at 2.76 Å), 2 Ir at 2.81 Å and 6 Hf (2 at 3.11, 2 at 3.20 and 2 at 3.23 Å)", "Fe1": "8 Hf (4 at 2.68 and 4 at 2.76 Å) and 6 Fe (4 at 3.18 and 2 at 3.20 Å)", "Fe2": "8 Hf (2 at 2.74 and 6 at 2.76 Å), 2 Ir at 3.16 Å and 4 Fe (2 at 3.18 and 2 at 3.20 Å)", "Ir": "8 Hf (4 at 2.76 and 4 at 2.81 Å), 4 Fe at 3.16 Å and 2 Ir at 3.20 Å"}, "lowest_mixture_of_other_formulas": [{"formula": "HfFe2", "space_group": "Fd-3m", "share_of_atoms": 0.562, "formation_energy_eV_per_atom": -0.256, "structure_is_from": "the Materials Project"}, {"formula": "Hf2Ir", "space_group": "Pnma", "share_of_atoms": 0.375, "formation_energy_eV_per_atom": -0.812, "structure_is_from": "OQMD"}, {"formula": "Hf", "share_of_atoms": 0.062}], "energy_above_that_mixture_meV_per_atom": 68}, "structure": {"cell": {"a": 3.199, "b": 4.494, "c": 8.943}, "sites": [["Hf", "1a", 0, 0, 0], ["Hf", "1c", 0, 0, 0.5], ["Hf", "2r", 0, 0.5, 0.2411], ["Fe", "1f", 0.5, 0.5, 0], ["Fe", "2s", 0.5, 0, 0.2508], ["Ir", "1h", 0.5, 0.5, 0.5]], "relaxed_in": "r²SCAN", "before_relaxation": {"source": "a calculated one from the Alexandria database", "space_group": "Pmmm", "cell": {"a": 3.211, "b": 4.491, "c": 8.925}, "sites": [["Hf", "1a", 0, 0, 0], ["Hf", "1c", 0, 0, 0.5], ["Hf", "2r", 0, 0.5, 0.2411], ["Fe", "1f", 0.5, 0.5, 0], ["Fe", "2s", 0.5, 0, 0.2501], ["Ir", "1h", 0.5, 0.5, 0.5]]}}, "notes_on_the_results": {"notes": ["In its magnetic order, a distortion strains the crystal by up to 0.9% and shifts atoms by up to 0.01 Å, which is averaged out in the structure that is given."]}, "run_times": {"relaxation_and_ground_state": ["The learned potential PET-OMat, first guess at the structure, which DFT may not use (8 atoms): 11 s on 4 vCPUs (AMD EPYC).", "Our DFT code, r²SCAN single point, 4 runs (8 atoms, spin-polarised): from 49 s (72 k-points) to 78 s (336 k-points, light settings) on 4 vCPUs (AMD EPYC), summing to 4.5 min.", "Our DFT code, r²SCAN relaxation, 10 runs (spin-polarised): from 22 s (8 atoms, 288 k-points, 6 steps) to 1.7 min (16 atoms, 400 k-points, 4 steps) on 16 vCPUs (AMD EPYC), summing to 8.5 min.", "Our DFT code, r²SCAN single point, 10 runs (8 atoms, light settings): from 13 s (324 k-points) to 44 s (324 k-points, spin-polarised) on 4 vCPUs (AMD EPYC), summing to 5.1 min.", "Our DFT code, r²SCAN single point, 22 runs (spin-polarised): from 14 s (16 atoms, 196 k-points, light settings) to 1.7 min (16 atoms, 400 k-points) on 16 vCPUs (AMD EPYC), summing to 12 min.", "Our DFT code, r²SCAN single point with band energies (16 atoms, 400 k-points, bands at 252 k-points, spin-polarised): 2.8 min on 16 vCPUs (AMD EPYC).", "Our DFT code, r²SCAN single point with density of states (16 atoms, 108 k-points, 864-point k-mesh for the density of states, spin-polarised): 60 s on 16 vCPUs (AMD EPYC).", "Our DFT code, r²SCAN+SOC single point with density of states (16 atoms, 108 k-points, 864-point k-mesh for the density of states): 4.7 min on 16 vCPUs (AMD EPYC).", "Together these used 8.3 vCPU-hours."]}}